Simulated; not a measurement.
{"series": "Responses to fields and strains: ZnO with n Ti on cation sites and n cation vacancies, in a cell of 48 formula units, stress-free", "what_changes": "the number n", "about": "These values are gathered from the members' own records, and the series may have further members that aren't given here. A pair of members is compared in the methods that have both. The methods disagree on it if two put it in opposite orders, each by more than any stated margin, and it's otherwise too close to tell if one is within that margin. Signs are counted likewise. A percentage is null where the mean size is within the margin. Agreement between methods doesn't show that they're right.", "quantities": [{"quantity": "the wurtzite phase's static permittivity along c", "methods_and_checks": ["DFT, for one domain at 0 K, from structures that the learned potential PET-MAD proposed. Each functional has its own relaxations. Against measurements, the static permittivity of stress-free cells in r²SCAN+rVV10 had errors of +12 to +18% (2 values) in ZnO and its alloys."], "members": [{"member": "n = 0 (Zn48O48)", "r²SCAN+rVV10": 9.52, "r²SCAN": 9.65, "PBEsol": 10.86, "LDA": 10.11, "HSE06": 9.04}, {"member": "n = 1 (Zn46TiO48)", "r²SCAN+rVV10": 9.95, "r²SCAN": 10.08, "PBEsol": 11.19, "LDA": 10.46, "HSE06": 9.55}, {"member": "n = 2 (Zn44Ti2O48)", "r²SCAN+rVV10": 10.26, "r²SCAN": 10.37, "PBEsol": 11.3, "LDA": 10.65, "HSE06": 9.98}], "agreement": {"margin": 0.05, "all methods": {"on_each_member's_sign": {"agree": 3, "disagree": 0}, "on_each_pair's_order": {"agree": 3, "disagree": 0}}, "r²SCAN against r²SCAN+rVV10": {"on_each_member's_sign": {"agree": 3, "disagree": 0}, "on_each_pair's_order": {"agree": 3, "disagree": 0}, "mean_difference": 0.123, "mean_absolute_difference_as_percent_of_the_mean_size": 1.2, "mean_absolute_difference_in_changes_between_members_as_percent_of_their_mean_size": 2.7}, "PBEsol against r²SCAN+rVV10": {"on_each_member's_sign": {"agree": 3, "disagree": 0}, "on_each_pair's_order": {"agree": 3, "disagree": 0}, "mean_difference": 1.21, "mean_absolute_difference_as_percent_of_the_mean_size": 12.2, "mean_absolute_difference_in_changes_between_members_as_percent_of_their_mean_size": 40.5}, "LDA against r²SCAN+rVV10": {"on_each_member's_sign": {"agree": 3, "disagree": 0}, "on_each_pair's_order": {"agree": 3, "disagree": 0}, "mean_difference": 0.497, "mean_absolute_difference_as_percent_of_the_mean_size": 5.0, "mean_absolute_difference_in_changes_between_members_as_percent_of_their_mean_size": 27.0}, "HSE06 against r²SCAN+rVV10": {"on_each_member's_sign": {"agree": 3, "disagree": 0}, "on_each_pair's_order": {"agree": 3, "disagree": 0}, "mean_difference": -0.387, "mean_absolute_difference_as_percent_of_the_mean_size": 3.9, "mean_absolute_difference_in_changes_between_members_as_percent_of_their_mean_size": 27.0}}}, {"quantity": "the wurtzite phase's e33, in C/m²", "methods_and_checks": ["DFT, for one domain at 0 K, from structures that the learned potential PET-MAD proposed. Each functional has its own relaxations. Against measurements, the constants e of stress-free cells in r²SCAN+rVV10 had errors of +9 to +43% (3 values) in ZnO and its alloys."], "members": [{"member": "n = 0 (Zn48O48)", "r²SCAN+rVV10": 1.33, "r²SCAN": 1.26, "PBEsol": 1.25, "LDA": 1.32, "HSE06": 1.16}, {"member": "n = 1 (Zn46TiO48)", "r²SCAN+rVV10": 1.3, "r²SCAN": 1.23, "PBEsol": 1.2, "LDA": 1.27, "HSE06": 1.14}, {"member": "n = 2 (Zn44Ti2O48)", "r²SCAN+rVV10": 1.41, "r²SCAN": 1.3, "PBEsol": 1.25, "LDA": 1.35, "HSE06": 1.18}], "agreement": {"margin": 0.015, "all methods": {"on_each_member's_sign": {"agree": 3, "disagree": 0}, "on_each_pair's_order": {"agree": 2, "disagree": 0, "too_close_to_tell": 1}}, "r²SCAN against r²SCAN+rVV10": {"on_each_member's_sign": {"agree": 3, "disagree": 0}, "on_each_pair's_order": {"agree": 3, "disagree": 0}, "mean_difference": -0.0833, "mean_absolute_difference_as_percent_of_the_mean_size": 6.2, "mean_absolute_difference_in_changes_between_members_as_percent_of_their_mean_size": 36.4}, "PBEsol against r²SCAN+rVV10": {"on_each_member's_sign": {"agree": 3, "disagree": 0}, "on_each_pair's_order": {"agree": 2, "disagree": 0, "too_close_to_tell": 1}, "mean_difference": -0.113, "mean_absolute_difference_as_percent_of_the_mean_size": 8.4, "mean_absolute_difference_in_changes_between_members_as_percent_of_their_mean_size": 72.7}, "LDA against r²SCAN+rVV10": {"on_each_member's_sign": {"agree": 3, "disagree": 0}, "on_each_pair's_order": {"agree": 3, "disagree": 0}, "mean_difference": -0.0333, "mean_absolute_difference_as_percent_of_the_mean_size": 2.5, "mean_absolute_difference_in_changes_between_members_as_percent_of_their_mean_size": 45.5}, "HSE06 against r²SCAN+rVV10": {"on_each_member's_sign": {"agree": 3, "disagree": 0}, "on_each_pair's_order": {"agree": 3, "disagree": 0}, "mean_difference": -0.187, "mean_absolute_difference_as_percent_of_the_mean_size": 13.9, "mean_absolute_difference_in_changes_between_members_as_percent_of_their_mean_size": 63.6}}}, {"quantity": "the wurtzite phase's d33 with its plane clamped, in pm/V", "methods_and_checks": ["DFT, for one domain at 0 K, from structures that the learned potential PET-MAD proposed. Each functional has its own relaxations. Against measurements, the constants d of stress-free cells in r²SCAN+rVV10 had errors of +71 to +122% (2 values) in ZnO and its alloys."], "members": [{"member": "n = 0 (Zn48O48)", "r²SCAN+rVV10": 5.95, "r²SCAN": 5.71, "PBEsol": 5.75, "LDA": 5.51, "HSE06": 5.3}, {"member": "n = 1 (Zn46TiO48)", "r²SCAN+rVV10": 6.35, "r²SCAN": 6.03, "PBEsol": 6.01, "LDA": 5.78, "HSE06": 5.59}, {"member": "n = 2 (Zn44Ti2O48)", "r²SCAN+rVV10": 7.79, "r²SCAN": 7.11, "PBEsol": 6.94, "LDA": 6.94, "HSE06": 6.36}], "agreement": {"margin": 0.05, "all methods": {"on_each_member's_sign": {"agree": 3, "disagree": 0}, "on_each_pair's_order": {"agree": 3, "disagree": 0}}, "r²SCAN against r²SCAN+rVV10": {"on_each_member's_sign": {"agree": 3, "disagree": 0}, "on_each_pair's_order": {"agree": 3, "disagree": 0}, "mean_difference": -0.413, "mean_absolute_difference_as_percent_of_the_mean_size": 6.2, "mean_absolute_difference_in_changes_between_members_as_percent_of_their_mean_size": 23.9}, "PBEsol against r²SCAN+rVV10": {"on_each_member's_sign": {"agree": 3, "disagree": 0}, "on_each_pair's_order": {"agree": 3, "disagree": 0}, "mean_difference": -0.463, "mean_absolute_difference_as_percent_of_the_mean_size": 6.9, "mean_absolute_difference_in_changes_between_members_as_percent_of_their_mean_size": 35.3}, "LDA against r²SCAN+rVV10": {"on_each_member's_sign": {"agree": 3, "disagree": 0}, "on_each_pair's_order": {"agree": 3, "disagree": 0}, "mean_difference": -0.62, "mean_absolute_difference_as_percent_of_the_mean_size": 9.3, "mean_absolute_difference_in_changes_between_members_as_percent_of_their_mean_size": 22.3}, "HSE06 against r²SCAN+rVV10": {"on_each_member's_sign": {"agree": 3, "disagree": 0}, "on_each_pair's_order": {"agree": 3, "disagree": 0}, "mean_difference": -0.947, "mean_absolute_difference_as_percent_of_the_mean_size": 14.1, "mean_absolute_difference_in_changes_between_members_as_percent_of_their_mean_size": 42.4}}}, {"quantity": "the wurtzite phase's thickness coupling kt², in %", "methods_and_checks": ["DFT, for one domain at 0 K, from structures that the learned potential PET-MAD proposed. Each functional has its own relaxations. This quantity wasn't checked against measurements in ZnO."], "members": [{"member": "n = 0 (Zn48O48)", "r²SCAN+rVV10": 8.6, "r²SCAN": 7.8, "PBEsol": 6.9, "LDA": 7.5, "HSE06": 7.1}, {"member": "n = 1 (Zn46TiO48)", "r²SCAN+rVV10": 8.6, "r²SCAN": 7.7, "PBEsol": 6.8, "LDA": 7.3, "HSE06": 7.0}, {"member": "n = 2 (Zn44Ti2O48)", "r²SCAN+rVV10": 10.8, "r²SCAN": 9.2, "PBEsol": 8.0, "LDA": 9.1, "HSE06": 7.8}], "agreement": {"margin": 0.15, "all methods": {"on_each_member's_sign": {"agree": 3, "disagree": 0}, "on_each_pair's_order": {"agree": 2, "disagree": 0, "too_close_to_tell": 1}}, "r²SCAN against r²SCAN+rVV10": {"on_each_member's_sign": {"agree": 3, "disagree": 0}, "on_each_pair's_order": {"agree": 2, "disagree": 0, "too_close_to_tell": 1}, "mean_difference": -1.1, "mean_absolute_difference_as_percent_of_the_mean_size": 11.8, "mean_absolute_difference_in_changes_between_members_as_percent_of_their_mean_size": 36.4}, "PBEsol against r²SCAN+rVV10": {"on_each_member's_sign": {"agree": 3, "disagree": 0}, "on_each_pair's_order": {"agree": 2, "disagree": 0, "too_close_to_tell": 1}, "mean_difference": -2.1, "mean_absolute_difference_as_percent_of_the_mean_size": 22.5, "mean_absolute_difference_in_changes_between_members_as_percent_of_their_mean_size": 50.0}, "LDA against r²SCAN+rVV10": {"on_each_member's_sign": {"agree": 3, "disagree": 0}, "on_each_pair's_order": {"agree": 2, "disagree": 0, "too_close_to_tell": 1}, "mean_difference": -1.37, "mean_absolute_difference_as_percent_of_the_mean_size": 14.6, "mean_absolute_difference_in_changes_between_members_as_percent_of_their_mean_size": 27.3}, "HSE06 against r²SCAN+rVV10": {"on_each_member's_sign": {"agree": 3, "disagree": 0}, "on_each_pair's_order": {"agree": 2, "disagree": 0, "too_close_to_tell": 1}, "mean_difference": -2.03, "mean_absolute_difference_as_percent_of_the_mean_size": 21.8, "mean_absolute_difference_in_changes_between_members_as_percent_of_their_mean_size": 68.2}}}, {"quantity": "the wurtzite phase's C33, in GPa", "methods_and_checks": ["DFT, for one domain at 0 K, from structures that the learned potential PET-MAD proposed. Each functional has its own relaxations. Against measurements, the stiffness of stress-free cells in r²SCAN+rVV10 had errors of −19 to +14% (5 values) in ZnO and its alloys."], "members": [{"member": "n = 0 (Zn48O48)", "r²SCAN+rVV10": 223.0, "r²SCAN": 221.0, "PBEsol": 217.0, "LDA": 239.0, "HSE06": 219.0}, {"member": "n = 1 (Zn46TiO48)", "r²SCAN+rVV10": 205.0, "r²SCAN": 204.0, "PBEsol": 200.0, "LDA": 219.0, "HSE06": 203.0}, {"member": "n = 2 (Zn44Ti2O48)", "r²SCAN+rVV10": 181.0, "r²SCAN": 183.0, "PBEsol": 181.0, "LDA": 195.0, "HSE06": 185.0}], "agreement": {"margin": 1.5, "all methods": {"on_each_member's_sign": {"agree": 3, "disagree": 0}, "on_each_pair's_order": {"agree": 3, "disagree": 0}}, "r²SCAN against r²SCAN+rVV10": {"on_each_member's_sign": {"agree": 3, "disagree": 0}, "on_each_pair's_order": {"agree": 3, "disagree": 0}, "mean_difference": -0.333, "mean_absolute_difference_as_percent_of_the_mean_size": 0.8, "mean_absolute_difference_in_changes_between_members_as_percent_of_their_mean_size": 9.5}, "PBEsol against r²SCAN+rVV10": {"on_each_member's_sign": {"agree": 3, "disagree": 0}, "on_each_pair's_order": {"agree": 3, "disagree": 0}, "mean_difference": -3.67, "mean_absolute_difference_as_percent_of_the_mean_size": 1.8, "mean_absolute_difference_in_changes_between_members_as_percent_of_their_mean_size": 14.3}, "LDA against r²SCAN+rVV10": {"on_each_member's_sign": {"agree": 3, "disagree": 0}, "on_each_pair's_order": {"agree": 3, "disagree": 0}, "mean_difference": 14.7, "mean_absolute_difference_as_percent_of_the_mean_size": 7.2, "mean_absolute_difference_in_changes_between_members_as_percent_of_their_mean_size": 4.8}, "HSE06 against r²SCAN+rVV10": {"on_each_member's_sign": {"agree": 3, "disagree": 0}, "on_each_pair's_order": {"agree": 3, "disagree": 0}, "mean_difference": -0.667, "mean_absolute_difference_as_percent_of_the_mean_size": 1.6, "mean_absolute_difference_in_changes_between_members_as_percent_of_their_mean_size": 19.0}}}]}